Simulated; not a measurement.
{"formula": "Ba2YCu3O6", "space_group": "P4/mmm", "property": "vacancy", "of": {"defect": "Ba vacancy", "charge": 0}, "method": {"name": "r²SCAN supercell, relaxed in a fixed cell", "program": "dft", "known_error": "In 25 pure metals the vacancy's energy was 0.3 eV from the measured one on average and up to 1.1 eV off, and five vacancies other than O's in compounds with a gap were 0.2 to 1.1 eV too low; no alloy or metallic compound was checked, and of magnetic compounds only two oxides, whose O vacancies were 0.3 and 0.9 eV too high."}, "notes": ["It is in an antiferromagnetic supercell of 96 atoms that repeats every 10.9 Å.", "In the compound the chemical potential of Ba is at most its element's, and wherever it is lower, the vacancy costs less by as much.", "This functional tends to spread holes that may really be localised, with a distortion and a deep level, and no starting structure was made to localise a single one.", "Only the neutral defect was calculated, though in a crystal with a gap a charged one may cost less.", "The remaining notes are on the crystal's structure and ground state.", "r²SCAN can choose the wrong magnetic order, or give one to a crystal that really has none."], "caution": "Some of these results are doubtful; see the notes after them.", "structure": {"cell": {"a": 3.846, "c": 11.898}, "sites": [["Ba", "2g", 0, 0, 0.3061], ["Y", "1a", 0, 0, 0], ["Cu", "1d", 0.5, 0.5, 0.5], ["Cu", "2h", 0.5, 0.5, 0.1352], ["O", "2h", 0.5, 0.5, 0.3489], ["O", "4i", 0, 0.5, 0.1205]], "relaxed_in": "r²SCAN", "starting_structure": "a calculated one from the Materials Project"}, "values": {"formation_energy_with_its_atom_put_in_its_element_eV": 6.55, "the_same_with_no_atom_moved_eV": 7.64, "element_as": "bcc Ba (space group Im-3m)", "change_of_net_moment_muB": 0.0}, "ground_state": {"method": "r²SCAN", "program": "dft", "energy_above_hull_meV_per_atom": 0, "magnetic_order": "antiferromagnetic"}, "notes_on_the_results": {"notes": ["Relaxing moves the nearest atoms: 8 O by 0.08 to 0.22 Å outwards.", "The crystal's gap in r²SCAN is 0.15 eV, and the vacancy leaves 2.0 holes in the valence band or near it. Electrons or holes crowd the band of so small a cell, and an estimate of that, 0.19 eV, has been taken off the energy. Even so, the vacancy's energy can lie 0.5 eV from a lone one's.", "A learned potential (PET-OMat) gave DFT its first guess. It also pushed the atoms around this vacancy to look for other minima, and the lowest that it reached in that way led DFT to a higher form. Four further starting structures for DFT had a new bond between two of the vacancy's anions. Those gave no clearly lower form. Also relaxed: the same site from a pushed guess, 0.41 eV higher (its largest move is Cu's 1.29 Å and its shortest new contact is Cu–O at 1.82 Å); the same site from a starting structure with bonded anions, 2.39 eV higher (its largest move is O's 1.18 Å and its shortest new contact is O–O at 1.57 Å).", "The remaining notes are on the crystal's structure and ground state.", "Without a U, the gap in r²SCAN of a compound with moments on an open d shell can be several times too narrow."]}, "run_times": {"this_property": ["The learned potential PET-OMat, relaxations of a supercell with a vacancy (95 atoms, 1 defect position): 82 s on 16 vCPUs (AMD EPYC).", "r²SCAN relaxation in a fixed cell, 7 runs (8 k-points, spin-polarised): from 1.7 min (96 atoms, 6 steps) to 6.2 min (95 atoms, 13 steps) on 16 vCPUs (AMD EPYC), summing to 25 min.", "r²SCAN single point, 13 runs (spin-polarised): from 22 s (24 atoms, 144 k-points) to 4.0 min (95 atoms, 36 k-points) on 16 vCPUs (AMD EPYC), summing to 22 min.", "r²SCAN single point (24 atoms, 32 k-points, spin-polarised): 27 s on 4 vCPUs (AMD EPYC).", "Together these used 13 vCPU-hours.", "Its runs, timed or not, include those on the perfect crystal, but not any shared ones behind its element's energy."]}}